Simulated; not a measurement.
{"film": "amorphous In–Ga oxide (In:Ga = 2:1)", "defect": "an oxygen vacancy", "method": "Plane-wave PAW DFT in VASP 6.6.1, with the potentials In_d, Ga_d_GW, Zn, O and H, at 450 eV, in a periodic amorphous cell of about 72 metal atoms, made self-consistent at the one k-point (¼, ¼, ¼). Each run begins with a rough one in PBEsol, which in a charged cell gives a BRMIX warning, as it starts from neutral atoms. Every run is a single point at a structure that r²SCAN relaxed in our DFT code, in a cell that a learned potential had quenched. A defect's structure is a minimum from a search about one site. It needn't be the lowest there, nor its charge the stable one. The cell has one defect for about 100 O, and a uniform background cancels any charge. Its O are matched to the perfect film's by the least movement, which also names any vacant site, and a distance from the defect is from the nearest of that site and its H. r²SCAN and LAK are meta-GGAs, and HSE06 is a screened hybrid. A hyperfine coupling, as ESR or ENDOR sees it, is between the cell's one unpaired electron and a nucleus, with the atoms at rest, scalar relativity and no spin–orbit coupling. It has an isotropic (Fermi contact) part and a dipolar one, and its principal values include both. The core's polarisation is included for O, and left out for the metals. The nuclear g-factors are 5.586 for ¹H, −0.758 for ¹⁷O, 1.231 for ¹¹⁵In, 1.344 for ⁶⁹Ga and 0.350 for ⁶⁷Zn, from PySCF's table. An atom's spin is that within its own sphere, so the atoms' spins add up to less than one, and H's small sphere holds only about 37% of a neutral H atom's. The spread is the share of the atoms over which the spin lies, by the participation ratio of their spins' sizes. The pattern's standard deviation is that in field of all the ESR lines together, resolved splittings included, from the couplings of all the cell's In, Ga and H, taken as those isotopes, over all directions, at a g of 2 and in a much greater field. It isn't one line's width, and where one nucleus gives most of it, ESR may see separate lines. In, Ga and Zn count as bonded to O within 2.65, 2.35 and 2.5 Å, and to H within 2.45, 2.2 and 2.25, and H to O within 1.3.", "film's_making": "The film is modelled by 8 cubic, periodic and stoichiometric cells of 180 atoms, with no surface and no hydrogen of their own. A learned potential cooled each from a melt, at 10 K/ps from 1,900 to 700 K, at no pressure. r²SCAN relaxed the cells to zero pressure, though a cube keeps a shear stress of about 1 GPa, and aged them: it put a vacancy (neutral, and +2) or a proton at each O, or a hydride beside each metal atom, relaxed, undid that and relaxed again, and kept any form that was over 0.04 eV lower with no O–O or metal–metal bond. A wider search can still find lower ones. A sputtered or ALD film isn't made so, and its structure may differ.", "known_errors": "Such a form is almost never the stable one, and many sites have none. Of about 2,100, 99% lay over the mean of the two neighbouring charges in HSE06, and a neutral H atom by 1.7 to 3.2 eV. In eight small radicals in r²SCAN, each element's largest principal values were on average within 3% of those of PySCF with all electrons. In another, whose spin lies in a p orbital of O, r²SCAN's isotropic part there was 50% too large, and HSE06's 4%. At a Zn with spin in its d shell, the core's term that is left out can exceed the isotropic coupling. In six defects' cells in r²SCAN, four k-points moved the largest isotropic coupling by at most 3%, though in three the gap closed, so a larger cell, which wasn't tried, might not hold the electron so. LAK's and HSE06's values are at r²SCAN's structure, and would differ at their own. No second code has repeated a film.", "lab_check": "Against the largest principal values at ten nuclei, of interstitial Zn in ZnSe, H in CaF₂, muonium in MgO and the radicals ZnH, GaO and InO, HSE06's median miss was 5%, with eight within 30%, which passes our bars of 15% and three quarters. r²SCAN's was 5%, and LAK's 6%. But the only Ga and In among them, in GaO and InO, were 46 and 68% too small in HSE06, 30 and 44% in r²SCAN, and 10 and 12% in LAK. We found no measured coupling of a vacancy, or in a film.", "series": "Hyperfine couplings: oxygen vacancies in amorphous In–Ga oxide (In:Ga = 2:1)", "cell": {"name": "cell 1, site 159", "atoms_with_no_defect": "In48 Ga24 O108", "side_Å": 13.25, "film's_density_g/cm³": 6.44}, "charge": "+1", "metals_about_the_vacant_site_in_the_perfect_film": "In2Ga", "atoms_within_4_Å_of_the_defect_or_described_below,_by_their_numbers_in_this_cell,_xyz_in_Å": "the vacant site: 0.00 0.00 0.00; In 17: 1.28 -0.17 1.29; In 23: -1.01 -1.83 -0.33; Ga 50: -0.34 2.48 -0.86; O 154: 0.75 1.66 -2.09; O 112: 0.00 2.63 0.91; O 133: 2.96 0.07 -0.22; O 84: -2.10 1.93 -0.94; O 152: -2.15 0.89 1.90; O 175: -1.48 -1.23 -2.31; O 102: -2.90 -0.94 0.06; O 103: -0.67 -2.39 1.78; O 139: 0.75 -3.00 -0.49; Ga 70: 2.48 1.13 -1.67; O 121: 0.46 -0.33 3.28; Ga 49: -3.19 0.97 0.35; In 31: -1.59 -0.73 2.97; O 163: 2.53 -1.89 1.49; O 127: 2.34 1.44 2.17; In 7: -1.70 -4.00 2.66; In 4: 4.11 -1.71 0.08", "electrons": "one more than O²⁻, OH⁻, H⁻ and H₂ need", "spin's_spread": {"r²SCAN": 0.037, "LAK": 0.034, "HSE06": 0.03}, "atom_with_the_most_spin_in_its_sphere": {"r²SCAN": "In 17", "LAK": "In 17", "HSE06": "In 17"}, "nuclei,_which_are_any_H_and_the_atoms_with_the_most_spin_or_contact_density": [{"nucleus": "¹¹⁵In of atom 17", "neighbours": "O at 2.12, 2.13, 2.17 and 2.26 Å; nearest metal In at 3.26 Å", "from_the_defect_Å": 1.82, "in_the_perfect_film": "O at 2.02, 2.07, 2.09, 2.14 and 2.26 Å; nearest metal In at 3.21 Å", "moved_from_there_Å": 0.2, "spin_in_s,_p_and_d": {"r²SCAN": "0.135 0.095 0.002", "LAK": "0.145 0.104 -0.001", "HSE06": "0.156 0.095 0.004"}, "isotropic_coupling_MHz": {"r²SCAN": 4152, "LAK": 4243, "HSE06": 4386}, "principal_values_MHz": {"r²SCAN": [4058, 4060, 4338], "LAK": [4141, 4145, 4443], "HSE06": [4285, 4289, 4584]}}, {"nucleus": "¹¹⁵In of atom 23", "neighbours": "O at 2.12, 2.12, 2.13, 2.21 and 2.21 Å; nearest metal In at 3.15 Å", "from_the_defect_Å": 2.12, "in_the_perfect_film": "O at 2.10, 2.13, 2.14, 2.16, 2.24 and 2.24 Å; nearest metal In at 3.15 Å", "moved_from_there_Å": 0.07, "spin_in_s,_p_and_d": {"r²SCAN": "0.014 0.023 0.011", "LAK": "0.013 0.023 0.012", "HSE06": "0.017 0.023 0.011"}, "isotropic_coupling_MHz": {"r²SCAN": 411, "LAK": 340, "HSE06": 445}, "principal_values_MHz": {"r²SCAN": [378, 382, 473], "LAK": [304, 309, 406], "HSE06": [410, 414, 511]}}, {"nucleus": "¹⁷O of atom 121", "neighbours_(and_how_many_O_each_metal_has)": "In at 2.11 Å (5 O), In at 2.17 Å (4 O), In at 2.18 Å (6 O), In at 2.29 Å (6 O)", "from_the_defect_Å": 3.33, "in_the_perfect_film": "In at 2.12 Å (5 O), In at 2.14 Å (5 O), In at 2.18 Å (6 O), In at 2.28 Å (6 O)", "moved_from_there_Å": 0.05, "spin_in_s,_p_and_d": {"r²SCAN": "0.004 0.040 0.000", "LAK": "0.004 0.042 0.000", "HSE06": "0.004 0.041 0.000"}, "isotropic_coupling_MHz": {"r²SCAN": -33.3, "LAK": -34.1, "HSE06": -34.9}, "principal_values_MHz": {"r²SCAN": [-25.3, -25.4, -49.2], "LAK": [-26.3, -26.5, -49.5], "HSE06": [-26.6, -26.8, -51.4]}}, {"nucleus": "¹⁷O of atom 133", "neighbours_(and_how_many_O_each_metal_has)": "Ga at 1.86 Å (4 O), In at 2.14 Å (5 O), In at 2.24 Å (7 O), In at 2.26 Å (4 O)", "from_the_defect_Å": 2.97, "in_the_perfect_film": "Ga at 1.87 Å (4 O), In at 2.12 Å (5 O), In at 2.21 Å (7 O), In at 2.26 Å (5 O)", "moved_from_there_Å": 0.06, "spin_in_s,_p_and_d": {"r²SCAN": "0.005 0.036 0.000", "LAK": "0.005 0.040 0.000", "HSE06": "0.005 0.036 0.000"}, "isotropic_coupling_MHz": {"r²SCAN": -44.4, "LAK": -45.5, "HSE06": -44.9}, "principal_values_MHz": {"r²SCAN": [-37.1, -37.3, -58.9], "LAK": [-37.9, -38.2, -60.2], "HSE06": [-37.4, -37.6, -59.6]}}, {"nucleus": "¹¹⁵In of atom 7", "neighbours": "O at 2.10, 2.15, 2.16, 2.20, 2.25 and 2.46 Å; nearest metal In at 3.13 Å", "from_the_defect_Å": 5.1, "in_the_perfect_film": "O at 2.10, 2.15, 2.16, 2.21, 2.25 and 2.43 Å; nearest metal In at 3.14 Å", "moved_from_there_Å": 0.06, "spin_in_s,_p_and_d": {"r²SCAN": "0.005 0.003 0.001", "LAK": "0.005 0.004 0.001", "HSE06": "0.005 0.003 0.001"}, "isotropic_coupling_MHz": {"r²SCAN": 141, "LAK": 127, "HSE06": 129}, "principal_values_MHz": {"r²SCAN": [137, 137, 149], "LAK": [123, 123, 135], "HSE06": [124, 125, 136]}}, {"nucleus": "¹¹⁵In of atom 4", "neighbours": "O at 2.12, 2.14, 2.15, 2.16 and 2.25 Å; nearest metal In at 3.21 Å", "from_the_defect_Å": 4.45, "in_the_perfect_film": "O at 2.12, 2.12, 2.13, 2.17 and 2.25 Å; nearest metal In at 3.25 Å", "moved_from_there_Å": 0.03, "spin_in_s,_p_and_d": {"r²SCAN": "0.003 -0.001 0.001", "LAK": "0.002 -0.001 0.001", "HSE06": "0.003 -0.001 0.001"}, "isotropic_coupling_MHz": {"r²SCAN": 84.1, "LAK": 63.2, "HSE06": 75.8}, "principal_values_MHz": {"r²SCAN": [83.5, 84.0, 84.8], "LAK": [62.5, 63.0, 64.0], "HSE06": [75.2, 75.8, 76.5]}}], "ESR_pattern's_standard_deviation_mT": {"whole": {"r²SCAN": 429.1, "LAK": 437.5, "HSE06": 453.1}, "without_the_nucleus_that_adds_most": {"r²SCAN": 49.1, "LAK": 40.7, "HSE06": 50.7}}, "run_times": ["r²SCAN single point with spin, and hyperfine couplings, in VASP (179 atoms): 2,321 s on 16 vCPUs (AMD EPYC).", "LAK single point with spin, and hyperfine couplings, in VASP (179 atoms): 4,211 s on 16 vCPUs (AMD EPYC).", "HSE06 single point with spin, and hyperfine couplings, in VASP (179 atoms): 3,548 s on 32 vCPUs (Intel Xeon)."]}